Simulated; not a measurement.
{"formula": "Ba2CaTeO6", "space_group": "Fm-3m", "property": "point defect", "of": {"defect": "Ba vacancy"}, "method": {"name": "r²SCAN supercell at one k-point, searched from several starting structures in PBEsol, corrected for its size, and set against HSE06's band edges", "program": "VASP 6.6.1, with our DFT code for the band edges and the permittivity, and pydefect 0.10.1 for the correction", "known_error": "This sort of defect wasn't checked systematically, but donors' levels deeper than 0.1 eV were 0.4 eV from measured ones on average, and anion vacancies' 0.6 eV, and localised holes were up to 0.8 eV too deep; formation energies were 0.5 eV off for Schottky and Frenkel pairs, nearly all in halides, and a like calculation of neutral oxygen vacancies was 0.8 eV off."}, "notes": ["At a charge of 0 or above, the vacancy's holes can bond the anions around it in many ways. So further starting structures brought those anions together, or moved one towards the empty site. The most promising new structures, if any, were also relaxed in r²SCAN, and count where it finds them clearly lower. A still lower one isn't ruled out.", "The remaining notes are on the crystal's structure and ground state.", "The gap in r²SCAN is typically 20 to 30% too narrow, by our tests."], "caution": "Some of these results are doubtful; see the notes after them.", "structure": {"cell": {"a": 8.409}, "sites": [["Ba", "8c", 0.25, 0.25, 0.25], ["Ca", "4a", 0, 0, 0], ["Te", "4b", 0.5, 0.5, 0.5], ["O", "24e", 0.2705, 0, 0]], "relaxed_in": "r²SCAN", "starting_structure": "a calculated one from the Materials Project"}, "values": {"host_band_gap_eV": 5.22, "stable_charges": [0, -1, -2], "further_charges_may_be_stable": true, "transition_levels": [{"charges": "0/-1", "above_valence_band_eV": null, "below_conduction_band_eV": null}, {"charges": "-1/-2", "above_valence_band_eV": 1.03, "below_conduction_band_eV": 4.19, "kind": "hole localised at the defect"}], "formation_energy_with_fermi_level_at_valence_band_top_eV": {"+2": 4.56, "0": null, "-1": 4.42, "-2": 5.46}, "formation_energy_with_fermi_level_in_mid_gap_eV": 0.23, "growth_for_these_energies": {"favours_the_defect": "most", "chemical_potentials_from_elements_at_0_K_eV": {"Ba": -6.15}, "in_equilibrium_with": ["O₂ gas at 1000 K and 1 bar", "solid Ca₅Te₃O₁₄ from the Materials Project", "solid Ca₄Te₅O₁₄ from the Materials Project"]}, "opposite_growth": {"chemical_potentials_from_elements_at_0_K_eV": {"Ba": -3.04}, "in_equilibrium_with": ["solid BaO from the Materials Project", "solid CaO from the Materials Project", "solid Ba₂OTe from the Materials Project"], "adds_to_formation_energy_eV": 3.11}, "unpaired_electrons": {"-1": 1, "-2": 0}, "capture_of_a_carrier": {"charge_before": -1, "captures": "electron", "zero_phonon_line_eV": 4.19, "relaxation_energy_eV": 1.06, "mean_phonon_energy_meV": 52, "huang_rhys_factor": 20.2, "classical_barrier_to_nonradiative_capture_eV": 2.31, "emission_peak_if_radiative_eV": 3.13, "emission_width_at_300_K_eV": 0.63}}, "ground_state": {"method": "r²SCAN", "program": "our DFT code", "energy_above_hull_meV_per_atom": 0, "magnetic_order": "none"}, "notes_on_the_results": {"notes": ["Charges from +2 to −2 were calculated, in a supercell of 60 atoms whose images lie 10.3 Å apart. There, at one mean-value k-point, away from Γ, VASP relaxed 22 defect structures with PBEsol, and then, with r²SCAN, the best at each charge that the defect held. A relaxation stops, often at its first step in the second functional, once it is predicted to gain under 4 meV more in the first or 8 meV in the second, and that gain is counted. One that runs out of steps may have up to 50 meV left. The size correction (after Kumagai and Oba) uses a static permittivity of 17.1.", "Aligned by the mean electrostatic potential, HSE06's valence-band top lies 0.81 eV below r²SCAN's, and its conduction-band bottom 0.29 eV above r²SCAN's, whose gap is 4.13 eV with the supercell's settings. These values leave out spin–orbit coupling, which hardly changes the ground state's gap. Unless it is said below, a deep level stays put while those edges move, so its depth changes by that edge's shift.", "The level (0/−1) isn't given: a further hole may well be held like the one before it, but this method can't show how deeply. At the level (−1/−2) the hole is localised on a pair of O that were 2.78 Å apart. Its energy is taken from the orbital that it empties, in the distorted cell with that orbital filled, since r²SCAN would spread it out, and moves with the valence-band top from r²SCAN to HSE06. It isn't known whether the defect can turn positive.", "At a charge of −2, its 12 nearest O (at first 2.98 Å away) move about 0.1 Å outwards. At a charge of −1 the defect has the localised hole. It is shared by two O, which close from 2.78 to 2.50 Å and hold 43% and 41% of its orbital.", "At a charge of +2 it or the atoms near it can rearrange, but the best such structure that was found misses being stable by 0.26 eV where it comes nearest: its 12 nearest O (at first 2.98 Å away) move by up to 0.3 Å outwards and 0.5 Å inwards, and 4 atoms have between them formed 2 O–O bonds of 1.54 Å.", "At a charge of −1 the defect can capture an electron from the conduction-band bottom, which frees 4.19 eV. The atoms then move, by 2.6 amu^½ Å in mass-weighted distance, and give 1.06 eV to phonons, so the emission peaks at 3.13 eV. Of that relaxation, 0.37 eV is the correction for the cell's size, mostly for the ions' polarisation beyond it. The motion and its forces are only those within the cell. By the forces that set off that motion, the phonons' mean energy is 52 meV, and so the Huang–Rhys factor is 20. That makes the band 0.55 eV wide at half its height in the cold, and 0.63 eV at 300 K. The two states' parabolas cross 2.3 eV up, which is the classical barrier to capture without light. Any error in HSE06's gap passes into these energies. Stiff modes rule the phonons' mean energy, so the Huang–Rhys factor is a lower bound. The electron is taken from its band's edge, though by this method it first traps itself in this crystal, by 0.78 eV, which would lower the zero-phonon line by as much. In our tests in GaN, this method's emission peaks were 0.15 to 0.9 eV too low.", "These further numbers aren't settled. By r²SCAN's own states, at +2, 0 and −2, without the trapped one, (+2/0) lies 0.01 eV above the valence-band top, and (0/−2) lies 0.44 eV above the valence-band top.", "With the Fermi level at the valence-band top, Ca on Ba's site and a distant vacancy of Ca together cost 2.4 eV less, so there this vacancy may turn into such a pair. By this method a hole also traps itself in the perfect crystal, by 0.47 eV, so no more than the rest of its depth binds it to the defect.", "These numbers aren't settled, and are only for information. With the Fermi level at the valence-band top, the formation energy came out at 4.30 eV or less at a charge of 0. A bound isn't a run's energy, but that of the next charge with a weakly bound carrier added.", "O₂ is taken as no richer than at 1000 K and 1 bar, and all else is at 0 K. With the Fermi level less than 2.49 eV below the conduction-band bottom its energy is below zero, so it would form until it had pushed the Fermi level back.", "HSE06 often makes so wide a gap too narrow, by a few tenths of an eV or, in the widest, by over 2 eV, so levels may lie further from one edge or both than is given, and one just inside the true gap may be missed. The edges' error also passes into the formation energies of charged states, and of those with a shallow or localised carrier."]}, "run_times": {"this_property": ["Our DFT code, HSE06 single point with band energies (10 atoms, 4×4×4 k-mesh, bands at 1 k-point): 30 s on 16 vCPUs (AMD EPYC).", "Our DFT code, r²SCAN single point with band energies (10 atoms, 5×5×5 k-mesh, bands at 4 k-points): 4 s on 4 vCPUs (AMD EPYC).", "Our DFT code, r²SCAN DFPT Γ-point phonons, permittivity and Born charges with their ground state (10 atoms, 4×4×4 k-mesh, further k-points of its own for the field's response): 63 s on 4 vCPUs (Intel Xeon Platinum 8488C).", "pydefect, finite-size charge corrections, 25 runs: 1 to 3 s each on 4 vCPUs, summing to 53 s.", "Its runs, timed or not, include those on the perfect crystal, and any on an element, but not those behind its hull of competing phases."]}}